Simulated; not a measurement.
{"formula": "Ba4RhO6", "space_group": "I4/mmm", "property": "Bader charges", "method": {"name": "r²SCAN, with Bader's analysis of the density", "program": "our DFT code", "known_error": "In our tests on over 100 crystals, our DFT code's and VASP's mean charges of an element differed by 0.01 e in the median, and by about 0.3 e at most, in perchlorates, where our DFT code's match a calculation with all the electrons."}, "notes": ["Sites are numbered by element in the order of the structure's list, and are given only where an element's atoms differ by 0.05 e or more.", "A Bader charge is not an oxidation state: in a salt it's usually smaller, and in an alloy it also counts how the atoms share the space.", "Our own script averages the atoms' charges, and gives any maximum of the density on a bond between two like atoms of a non-metal or metalloid to those atoms.", "Electrons between the atoms, as in an electride, count as an atom's unless the density has a maximum there.", "The remaining notes are on the crystal's structure and ground state.", "Without a U, r²SCAN can turn an insulating oxide or halide with moments into a metal.", "r²SCAN can give a metal moments that are too large, or that the real one lacks, and can choose the wrong order."], "caution": "The crystal's structure or ground state is in some doubt; see the notes after the results.", "structure": {"cell": {"a": 3.984, "c": 24.274}, "sites": [["Ba", "4e", 0, 0, 0.1941], ["Ba", "4e", 0, 0, 0.4203], ["Rh", "2a", 0, 0, 0], ["O", "4c", 0, 0.5, 0], ["O", "4e", 0, 0, 0.0847], ["O", "4e", 0, 0, 0.3051]], "relaxed_in": "r²SCAN", "starting_structure": "a calculated one, made by putting other elements into a structure from the Materials Project or the Crystallography Open Database and relaxing it with the learned potential PET-OMat"}, "values": {"mean_charges_e": {"Ba": 1.52, "Rh": 1.57, "O": -1.27}, "charges_of_unlike_sites_e": {"O1": -1.09, "O2": -1.25, "O3": -1.48}, "mean_basin_volumes_Å3": {"Ba": 23.9, "Rh": 10.6, "O": 14.4}}, "ground_state": {"method": "r²SCAN", "program": "our DFT code", "energy_above_hull_meV_per_atom": 15, "magnetic_order": "ferromagnetic", "kind_of_order_is_decided_in_this_method": false}, "notes_on_the_results": {"notes": ["The remaining notes are on the crystal's structure and ground state.", "The crystal lies 15 meV per atom above another structure of this formula, one built by analogy with a form of Sr₄RhO₆, in space group R-3c.", "The magnetic order is undecided, since the lowest states are too close to rank with confidence.", "The ground state leaves out spin–orbit coupling, which is strong on Rh, and can change or remove the moments, and with them the order and any gap."]}, "run_times": {"this_property": ["Our DFT code, r²SCAN single point with Bader charges (11 atoms, 484 k-points, spin-polarised): 22 s on 16 vCPUs (AMD EPYC)."]}}